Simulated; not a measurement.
{"compound": "Ga2(C11H19N2)(OMe)(Me)4", "formula": "C16H34Ga2N2O", "g_per_mol": 409.9, "ligands_with_charges_guessed_from_their_bond_lengths": {"C11H19N2": "CC(C)(C)c1cc(C(C)(C)C)[n-]n1, bound by 2 N to 2 metal atoms", "OMe": "C[O-], bound by 1 O to 2 metal atoms", "Me": "[CH3-], bound by 1 C"}, "crystal": "The start is a measured structure (at 213 K, 2005, doi:10.1021/om050623r; COD 4061759). As it's used here, it's in P2_1/c and is made of molecules, with 4 C16H34Ga2N2O in a primitive cell.", "method": "Plane-wave PAW DFT in VASP 6.6.1, at 520 eV, without spin–orbit coupling. rev-vdW-DF2 relaxed the crystal, with its cell and in its starting symmetry unless a mode at Γ proved clearly unstable, and the free molecule. r²SCAN-D4, r²SCAN+rVV10 and, in all but the dearest crystals, PBE0-D4 are single points on those structures. The compound is taken to stay this crystal and to evaporate whole: melting, other crystal forms, the loss of a ligand and decomposition weren't calculated, so a value doesn't show that it can be sublimed. Each molecule is in a cube that keeps it over 9 Å from its images, with a dipole correction. The crystal's k-mesh is 2×2×1 for its energies, in a primitive cell of 9.1×12.2×18.2 Å, and repeats over at least 10.5 Å for its relaxation. PBE0's exact exchange is cut off at 7 Å in both phases. No larger or smaller molecule was tried in the vapour. Its vibrations weren't calculated, so it has no vapour pressure, and the crystal's stability is untested.", "known_errors": ["In a check against measurements, rev-vdW-DF2 met our marks for enthalpies and temperatures, but missed our mark for changes between like compounds. They're mostly halides, carbonyls, cyclopentadienyls and β-diketonates, with no amide or alkoxide. Some vibrations, single points and gases' shapes were redone after its first scores.", "On 69 measured crystals the enthalpy's mean error was 13% in rev-vdW-DF2, 13% in r²SCAN-D4, 19% in r²SCAN+rVV10 and 11% in PBE0-D4, with biases of +8%, +3%, +17% and +3%. Part of that is the measurements', as two of one compound differ by 13% on average, in the 39 that have several. In rev-vdW-DF2 the change between 92 like pairs was off by 14 kJ/mol (81% of its mean size), with the right sign in 40 of the 53 changes of 10 kJ/mol or more.", "On 29, the kelvins at which a measured pressure is reached were off by 8%, 12%, 8% and 12%, in that order of methods, and the pressures by a mean 1.0, 1.6, 1.0 and 1.7 powers of ten. For the 16 metal-organics, hypothetical packings included, log10 of the calculated pressure over the measured one averaged +1.2, +1.9, +0.1 and +2.4, and 9 M(acac)3's entropies of sublimation were 12 to 20% too high, which r²SCAN+rVV10's high enthalpies offset.", "Hypothetical packings were off by 24% in 25 enthalpies and 15% in 6 temperatures, in rev-vdW-DF2. The worst temperature, ZrBr4's, was off by -44%.", "A second DFT program, our DFT code, repeated 44 early crystals' static energies on the same structures. It differed by a mean 1.5% in r²SCAN+rVV10, but was always lower in rev-vdW-DF2: by 4 to 7% for compounds with carbon, and by up to 18% for halides.", "In small crystals, 680 eV (six tested) or finer grids (five) moved the static energies by 0.6% at most. Another 3 Å on the least vacuum and the mesh's least repeat (eleven) moved them by up to 0.3%, or 2% in SbI3. A larger cell for the vibrations moved six crystals' entropies by up to 1.6%, and their lowest optical modes by up to 7%, but in 39 whose first cell had forces of over 0.04 eV/Å it moved the entropy by up to 6%, and in 17 of those a low mode by 10 to 58%. ", "For a random 30 early molecules of over 35 atoms, a longer search of the gas's shapes, from another seed, gained at most 0.6 kJ/mol (0.3% of the static energy). "], "spin": {"net_unpaired_electrons": "0", "about": "No other spin of the crystal's own molecule was calculated."}, "sublimation": [{"change": "Ga2(C11H19N2)(OMe)(Me)4, crystal → Ga2(C11H19N2)(OMe)(Me)4, gas", "static_energy_kJ_per_mol": {"rev-vdW-DF2": 127.4, "r²SCAN-D4": 118.5, "r²SCAN+rVV10": 132.7, "PBE0-D4": 115.1, "range": "17.6 kJ/mol, 14% of their mean size"}, "enthalpy_at_298_K_kJ_per_mol_guessed_as_2RT_less": {"rev-vdW-DF2": 122.5, "r²SCAN-D4": 113.5, "r²SCAN+rVV10": 127.7, "PBE0-D4": 110.1, "range": "17.6 kJ/mol, 15% of their mean size"}}], "parts_of_the_first_static_energy_kJ_per_mol": {"parting_the_rigid_molecules_in_rev-vdW-DF2": 132.3, "their_relaxing_in_the_gas_in_rev-vdW-DF2": -4.9, "the_D4_term_of_r²SCAN-D4": 84.7, "the_D4_term_of_PBE0-D4": 137.3}, "in_rev-vdW-DF2": {"mean_bonds_Å": {"measured": {"Ga–N": 2.011, "Ga–O": 1.933, "Ga–C": 1.963}, "relaxed_crystal": {"Ga–N": 2.028, "Ga–O": 1.966, "Ga–C": 1.981}, "gas": {"Ga–N": 2.032, "Ga–O": 1.965, "Ga–C": 1.976}}, "crystal": {"density_g_per_cm3": 1.426, "short_contacts_between_molecules_Å": {"C···H": 2.71, "H···H": 2.14, "N···H": 2.84, "Ga···C": 4.35}, "space_group": "P2_1/c", "hall_symbol": "-P 2ybc", "cell_Å_and_degrees": [12.23, 9.054, 18.161, 90.0, 108.27, 90.0], "fractional_sites": "Ga 0.3214 0.1797 0.6284; Ga 0.1150 0.2401 0.4597; O 0.1740 0.2740 0.5722; N 0.3006 0.0333 0.5408; N 0.2155 0.0575 0.4710; C 0.3020 0.8435 0.4627; C 0.3535 0.9036 0.5363; C 0.2159 0.9424 0.4231; C 0.1565 0.4196 0.5968; C 0.3941 0.7471 0.6547; C 0.5337 0.9490 0.6502; C 0.5177 0.7272 0.5677; C 0.0212 0.8512 0.3480; C 0.1854 0.8201 0.2948; C 0.1024 0.0701 0.2984; C 0.4487 0.8342 0.6020; C 0.1324 0.9231 0.3421; C 0.4399 0.3294 0.6299; C 0.2907 0.0879 0.7190; C 0.1760 0.4080 0.4142; C 0.9502 0.1932 0.4402; H 0.3247 0.7409 0.4403; H 0.0637 0.4463 0.5772; H 0.2021 0.5033 0.5732; H 0.1878 0.4264 0.6607; H 0.3425 0.8194 0.6796; H 0.4621 0.6956 0.7027; H 0.3376 0.6592 0.6216; H 0.4950 0.0206 0.6844; H 0.5684 0.0186 0.6131; H 0.6062 0.8912 0.6923; H 0.4632 0.6382 0.5338; H 0.5581 0.7864 0.5299; H 0.5861 0.6748 0.6150; H 0.0397 0.7415 0.3752; H 0.9809 0.9183 0.3828; H 0.9585 0.8378 0.2897; H 0.2027 0.7089 0.3205; H 0.2664 0.8650 0.2896; H 0.1241 0.8077 0.2359; H 0.1804 0.1301 0.2975; H 0.0515 0.1431 0.3237; H 0.0488 0.0490 0.2381; H 0.5266 0.2810 0.6443; H 0.4201 0.3836 0.5729; H 0.4419 0.4149 0.6734; H 0.2217 0.0052 0.6995; H 0.3665 0.0349 0.7599; H 0.2607 0.1743 0.7509; H 0.1369 0.5124 0.4248; H 0.1577 0.3968 0.3511; H 0.2700 0.4174 0.4409; H 0.9377 0.0825 0.4611; H 0.9141 0.2732 0.4721; H 0.8990 0.2008 0.3785"}, "gas": {"Ga2(C11H19N2)(OMe)(Me)4": {"search": "The learned potential OrbMol-v2 relaxed 32 shaken starts, with any groups turned, and no other isomer tried. DFT relaxed the shape that it has in the crystal's start, and the potential's lowest. The first ended lower, by 0.6 kJ/mol.", "ligand_atoms_at_bonding_distance": "Ga has 2 C and 1 N and 1 O (×2)", "dipole_D": 1.41, "structure_Å": "Ga 1.149 1.578 -0.710; Ga 1.272 -1.106 1.212; O 2.219 0.068 -0.049; N -0.528 0.444 -0.532; N -0.475 -0.680 0.267; C -2.583 -0.417 -0.415; C -1.806 0.612 -0.952; C -1.720 -1.211 0.345; C 3.609 0.299 0.184; C -1.821 1.363 -3.331; C -1.707 3.083 -1.487; C -3.801 1.794 -1.866; C -1.573 -3.701 0.278; C -3.595 -2.587 1.241; C -1.451 -2.508 2.501; C -2.266 1.709 -1.895; C -2.068 -2.485 1.091; C 1.146 2.944 0.720; C 1.766 1.803 -2.572; C 1.283 -0.193 2.966; C 1.991 -2.898 0.799; H -3.647 -0.568 -0.556; H 4.126 -0.663 0.333; H 3.776 0.932 1.075; H 4.056 0.797 -0.692; H -0.728 1.278 -3.403; H -2.153 2.148 -4.031; H -2.261 0.406 -3.651; H -0.617 3.148 -1.612; H -1.948 3.317 -0.438; H -2.147 3.866 -2.126; H -4.265 0.856 -2.208; H -4.173 2.016 -0.853; H -4.137 2.597 -2.540; H -2.051 -3.720 -0.714; H -0.486 -3.671 0.133; H -1.828 -4.637 0.803; H -4.096 -2.638 0.262; H -4.002 -1.726 1.795; H -3.850 -3.503 1.795; H -1.730 -1.609 3.072; H -0.354 -2.573 2.478; H -1.811 -3.393 3.048; H 0.908 3.943 0.326; H 0.408 2.692 1.495; H 2.136 3.000 1.199; H 1.630 0.873 -3.144; H 1.255 2.621 -3.100; H 2.841 2.042 -2.563; H 2.239 0.330 3.122; H 1.151 -0.905 3.794; H 0.476 0.553 3.019; H 1.833 -3.148 -0.260; H 3.077 -2.896 0.988; H 1.553 -3.693 1.419"}}}, "run_times": ["r²SCAN single point on a molecule, to choose its spin, in VASP (55 atoms): 56 s on 16 vCPUs (AMD EPYC).", "rev-vdW-DF2 relaxation of a crystal and its cell in VASP (220 atoms): 2,101 s on 32 vCPUs (Intel Xeon).", "single points on a crystal, up to r²SCAN+rVV10, in VASP (220 atoms): 691 s on 32 vCPUs (Intel Xeon).", "single points on a crystal, up to PBE0, in VASP (220 atoms): 4,567 s on 32 vCPUs (Intel Xeon).", "rev-vdW-DF2 single point on a molecule in its crystal's shape, in VASP (55 atoms): 216 s on 16 vCPUs (AMD EPYC).", "a search of a molecule's shapes, with the learned potential OrbMol-v2 (55 atoms): 128 s on 8 vCPUs (Intel Xeon).", "rev-vdW-DF2 relaxation of a molecule in VASP, 2 runs (55 atoms): 975 to 1,544 s each on 16 vCPUs (AMD EPYC).", "single points on a molecule, up to r²SCAN+rVV10, in VASP (55 atoms): 575 s on 16 vCPUs (AMD EPYC).", "single points on a molecule, up to PBE0, in VASP (55 atoms): 499 s on 16 vCPUs (Intel Xeon)."]}